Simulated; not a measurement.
{"formula": "Ba4SrF10", "space_group": "I4/m", "property": "dielectric response", "method": {"name": "r²SCAN perturbation theory, at 0 K", "program": "dft", "known_error": "In our tests against measurements, in r²SCAN, electronic permittivities of main-group and closed-shell compounds were typically 4% too high (65 crystals), and static ones under 20 were 4% off (85, mostly measured at room temperature)."}, "notes": ["The indices and the reflectance, at normal incidence, hold well below the gap and above the vibrations, and the polarisability is by Clausius and Mossotti's relation.", "Tensors have x along a and y in the plane of a and b, and a Born tensor is that of the atom at its site's listed position, with a row for each direction of the field. An element's sites are numbered in the structure's order.", "The listed frequencies are harmonic, at Γ and transverse, with each degenerate set given once. Stability away from Γ wasn't calculated.", "The remaining notes are on the crystal's structure and ground state.", "The gap of a halide in r²SCAN is typically 25 to 35% too narrow, by our tests."], "structure": {"cell": {"a": 9.664, "c": 6.119}, "sites": [["Ba", "8h", 0.2024, 0.3991, 0], ["Sr", "2a", 0, 0, 0], ["F", "4d", 0, 0.5, 0.25], ["F", "16i", 0.0967, 0.1931, 0.2406]], "relaxed_in": "r²SCAN", "starting_structure": "a calculated one from the Alexandria database"}, "values": {"static_permittivity": 7.56, "electronic_permittivity": 2.25, "ionic_permittivity": 5.31, "refractive_index": 1.5, "principal_refractive_indices": [1.501, 1.501, 1.502], "birefringence": 0.0, "reflectance_below_the_gap": 0.04, "electronic_polarisability_Å3_per_formula_unit": 20.1, "static_permittivity_tensor": [[7.56, 0, 0], [0, 7.56, 0], [0, 0, 7.55]], "electronic_permittivity_tensor": [[2.25, 0, 0], [0, 2.25, 0], [0, 0, 2.25]], "born_charges_e": [{"site": "Ba", "mean": 2.58, "tensor": [[2.59, -0.01, 0], [0, 2.55, 0], [0, 0, 2.58]]}, {"site": "Sr", "mean": 2.43, "tensor": [[2.43, 0.01, 0], [-0.01, 2.43, 0], [0, 0, 2.43]]}, {"site": "F1", "mean": -1.29}, {"site": "F2", "mean": -1.27, "tensor": [[-1.29, 0.02, 0.01], [0.02, -1.25, 0.04], [0.01, 0.04, -1.27]]}], "infrared_active_frequencies_cm-1": [99, 132, 151, 171, 183, 190, 191, 214, 233, 257, 313], "permittivity_that_each_adds": [0.0, 0.01, 0.05, 0.01, 0.05, 3.43, 1.68, 0.04, 0.02, 0.02, 0.0], "other_optical_frequencies_cm-1": [90, 91, 111, 111, 138, 139, 157, 168, 178, 179, 196, 200, 216, 234, 252, 252, 255, 259, 310, 312], "highest_polar_longitudinal_frequency_cm-1": 349}, "ground_state": {"method": "r²SCAN", "program": "dft", "energy_above_hull_meV_per_atom": 8, "magnetic_order": "none"}, "notes_on_the_results": {"notes": ["Of the 5.31 that the ions add to the mean permittivity, 3.43 comes from the vibration at 190 cm⁻¹ (kinetic energy 75% F, 14% Ba and 11% Sr) and 1.68 from that at 191 cm⁻¹ (76% F and 14% Ba). The polar vibrations' mean frequency, weighted by what each adds and taken over inverse squares, is 190 cm⁻¹.", "The lowest optical vibration's kinetic energy is 95% Ba, and the highest one's 98% F.", "The structure's symmetry forbids piezoelectricity."]}, "run_times": {"this_property": ["r²SCAN DFPT Γ-point phonons, permittivity and Born charges with their ground state (15 atoms, 32 k-points, further k-points of its own for the field's response): 25 s on 16 vCPUs (AMD EPYC)."]}}